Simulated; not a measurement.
{"formula": "Mn2Ni3Pt3", "space_group": "Pmmm", "property": "Bader charges", "method": {"name": "r²SCAN, with Bader's analysis of the density", "program": "our DFT code", "known_error": "In our tests on over 100 crystals, our DFT code's and VASP's mean charges of an element differed by 0.01 e in the median, and by about 0.3 e at most, in perchlorates, where our DFT code's match a calculation with all the electrons."}, "notes": ["Sites are numbered by element in the order of the structure's list, and are given only where an element's atoms differ by 0.05 e or more.", "A Bader charge is not an oxidation state: in a salt it's usually smaller, and in an alloy it also counts how the atoms share the space.", "Our own script averages the atoms' charges, and gives any maximum of the density on a bond between two like atoms of a non-metal or metalloid to those atoms.", "Electrons between the atoms, as in an electride, count as an atom's unless the density has a maximum there.", "The values leave out spin–orbit coupling.", "The remaining notes are on the crystal's structure and ground state.", "r²SCAN can give a metal moments that are too large, or that the real one lacks, and can choose the wrong order."], "values": {"mean_charges_e": {"Mn": 0.95, "Ni": 0.12, "Pt": -0.75}, "charges_of_unlike_sites_e": {"Ni1": 0.03, "Ni2": 0.08, "Ni3": 0.26, "Pt1": -0.64, "Pt2": -0.81}, "mean_basin_volumes_Å3": {"Mn": 9.8, "Ni": 11.1, "Pt": 17.6}}, "structure": {"cell": {"a": 3.694, "b": 3.794, "c": 7.537}, "sites": [["Mn", "2q", 0, 0, 0.2406], ["Ni", "1b", 0.5, 0, 0], ["Ni", "1e", 0, 0.5, 0], ["Ni", "1g", 0, 0.5, 0.5], ["Pt", "1d", 0.5, 0, 0.5], ["Pt", "2t", 0.5, 0.5, 0.24]], "relaxed_in": "r²SCAN", "starting_structure": "a calculated one from the Alexandria database"}, "ground_state": {"method": "r²SCAN", "program": "our DFT code", "energy_above_hull_meV_per_atom": 20, "magnetic_order": "ferromagnetic"}, "run_times": {"this_property": ["Our DFT code, r²SCAN single point with Bader charges (8 atoms, 880 k-points, spin-polarised): 53 s on 16 vCPUs (AMD EPYC)."]}}